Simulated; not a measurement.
{"formula": "CuInS2", "space_group": "P-4m2", "property": "point defect", "of": {"defect": "F on S's site"}, "method": {"name": "HSE06 supercell at one k-point, with the atoms relaxed from where r²SCAN left them after a search in PBEsol, and corrected for its size, with r²SCAN's changes of energy in a larger supercell of 96 atoms", "program": "VASP 6.6.1, with our DFT code for the band gap and the permittivities, our DFT code for the step to the valence-band top and the gap's change on relaxing, and pydefect 0.10.1 for the correction", "known_error": "Twenty donors' levels were 0.13 eV from measured ones on average, but the eight deeper than 0.1 eV were 0.3 off and the worst 1.2; those tests had no larger supercell and no relaxation in the hybrid. Any check of this hybrid's levels against measurement, here or in the notes, used r²SCAN's step from the supercell's highest filled level to the valence-band top. None was repeated with the hybrid's own step, which is used here. That step is calculated in our DFT code, and is taken to be the same in VASP."}, "notes": ["Only the nearest neighbours are listed, so longer bonds may be left out.", "The remaining notes are on the crystal's structure and ground state.", "r²SCAN puts Cu's and Ag's filled d levels too high, so such a compound's gap is typically 0.6 to 1.1 eV too narrow, and can close."], "caution": "Some of these results are doubtful; see the notes after them.", "values": {"host_band_gap_eV": 1.23, "stable_charges": [1, -1], "further_charges_may_be_stable": true, "transition_levels": [{"charges": "+1/-1", "above_valence_band_eV": 1.15, "below_conduction_band_eV": 0.08}]}, "structure": {"cell": {"a": 3.932, "c": 5.49}, "sites": [["Cu", "1a", 0, 0, 0], ["In", "1c", 0.5, 0.5, 0.5], ["S", "2g", 0, 0.5, 0.2222]], "relaxed_in": "r²SCAN", "starting_structure": "a calculated one from the Open Quantum Materials Database"}, "ground_state": {"method": "r²SCAN", "program": "our DFT code", "energy_above_hull_meV_per_atom": 0, "magnetic_order": "none"}, "notes_on_the_results": {"notes": ["Charges from +1 to −1 were calculated, in a supercell of 48 atoms whose images lie 10.4 Å apart. There, at one mean-value k-point, away from Γ, VASP relaxed eleven defect structures with PBEsol, and then, with r²SCAN, the best at each charge that the defect held. A relaxation stops, often at its first step in the second functional, once it is predicted to gain under 4 meV more in the first or 8 meV in the second, and that gain is counted. One that runs out of steps may have up to 50 meV left. The size correction (after Kumagai and Oba) uses a static permittivity of 11.7 to 12.3 by axis. Across a direct gap of only 0.32 eV that permittivity may be too large, and so the correction too small.", "VASP then relaxed the perfect cell and three of the defect's structures in HSE06, on the same lattice. The perfect cell's atoms moved by up to 0.03 Å, which gained 0.12 eV, and the defect's structures were given the same moves beforehand. The valence-band top is the perfect cell's highest level, moved by HSE06's own step from its k-point to the true top. The gap of 1.23 eV is HSE06's by our DFT code on r²SCAN's structure, plus the 0.11 eV by which relaxing widened it in the crystal's own cell. The step from the perfect cell's highest filled level to the valence-band top is 0.12 eV, by two HSE06 runs in our DFT code: the relaxed perfect supercell at its one k-point, and the crystal's own cell on a k-mesh, with its atoms given that part of the supercell's moves which keeps the crystal's symmetry. Having only one k-point shifts that level, usually downwards through the exact exchange, and counting the step from it cancels that error.", "With r²SCAN, VASP also relaxed the states that are stable or nearly so in a larger supercell, of 96 atoms whose images lie 13.5 Å apart, and corrected them likewise. That changed their energies by +0.03 eV at +1, +0.03 eV at 0 and +0.02 eV at −1. HSE06 wasn't run in that cell, and its energies at those charges are given the same changes.", "As the Fermi level rises through the gap, the defect's charge goes from +1 to −1. (+1/−1) lies 1.15 eV above the valence-band top and 0.08 eV below the conduction-band bottom. It takes more than one electron at once, but there the charge 0 lies 0.07 eV higher by a hydrogen-like estimate, so near that a negative U isn't shown.", "Counting from the valence-band top, the study from r²SCAN's energies, in HSE06's gap of 1.12 eV on r²SCAN's structure, has (+1/−1) at 1.06 eV.", "At a charge of +1, it has 2 In at 2.15 Å, where S had 2 Cu at 2.33 Å and 2 In at 2.47 Å (of which 2 Cu are now 3.41 Å away), and lies 0.8 Å off the site. At a charge of −1, it has 1 In at 2.22 Å and 2 Cu at 2.29 to 2.33 Å, where S had 2 Cu at 2.33 Å and 2 In at 2.47 Å (of which 1 In is now 3.04 Å away), and lies 0.9 Å off the site.", "The defect's own relaxation in HSE06 gained 0.01 eV at +1, 0.02 eV at 0 and 0.01 eV at −1.", "The level (+1/−1) lies so near the conduction-band bottom that the charge −1 may not be stable.", "Another form of this crystal is 1 meV per atom lower, so this one may be unstable to a distortion that this supercell can't hold."]}, "run_times": {"this_property": ["Our DFT code, r²SCAN single point (4 atoms, 96 k-points): 11 s on 4 vCPUs (AMD EPYC 7R43).", "Our DFT code, HSE06 single point with band energies (4 atoms, 245 k-points, bands at 4 k-points): 37 s on 16 vCPUs (AMD EPYC).", "Our DFT code, r²SCAN single point with band energies (4 atoms, 216 k-points, bands at 4 k-points): 7 s on 4 vCPUs (AMD EPYC).", "Our DFT code, r²SCAN DFPT Γ-point phonons, permittivity and Born charges with their ground state (4 atoms, 490 k-points, 5,415-point k-mesh for the density and further k-points of its own for the field's response): 2.0 min on 4 vCPUs (Intel Xeon Platinum 8488C).", "pydefect, finite-size charge corrections, 14 runs: 2 to 3 s each on 4 vCPUs, summing to 32 s.", "Our DFT code, HSE06 single point of the perfect supercell for the step to the valence-band top (48 atoms, 1 k-point): 18 s on 16 vCPUs (Intel Xeon).", "Our DFT code, HSE06 single point with band edges, on the relaxed atoms, for the step to the valence-band top (4 atoms, 245 k-points): 12 s on 16 vCPUs (Intel Xeon).", "Our DFT code, HSE06 single point with band edges for the step to the valence-band top (4 atoms, 245 k-points): 5 s on 16 vCPUs (Intel Xeon).", "Its runs, timed or not, include those on the perfect crystal, and the semilocal search for the defect's structures."]}}